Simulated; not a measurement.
{"formula": "CrHfNbO6", "space_group": "P4_2nm", "property": "refractive index and optical absorption", "method": {"name": "r²SCAN+U by independent particles, moved to HSE06's gap, without excitons, local fields, phonons or spin–orbit coupling", "program": "dft", "known_error": "We have no test on magnets, and in our tests on 54 other crystals with direct gaps over 1.2 eV, it missed the refractive index measured below the gap by 3% on average."}, "notes": ["In a magnet one shift for all transitions is crude, and those within an ion's own shell, which colour many such crystals, are missing.", "The onsets share the error of HSE06's gap. In our tests on 44 magnetic insulators of 3d metals, HSE06 missed the measured gap, mostly an edge of absorption, by 0.7 eV on average, and was usually too wide.", "The remaining notes are on the crystal's structure and ground state.", "In our tests on oxides, the gap in r²SCAN with a U missed measured ones by 0.5 eV on average, and was about as often too wide as too narrow.", "r²SCAN+U can choose the wrong magnetic order, or give one to a crystal that really has none."], "caution": "Some of these results are doubtful; see the notes after them.", "structure": {"cell": {"a": 4.714, "c": 9.263}, "sites": [["Cr", "2a", 0, 0, 0], ["Hf", "2a", 0, 0, 0.3306], ["Nb", "2a", 0, 0, 0.6657], ["O", "4c", 0.1889, 0.1889, 0.8331], ["O", "4c", 0.1985, 0.1985, 0.5079], ["O", "4c", 0.1997, 0.1997, 0.1618]], "relaxed_in": "r²SCAN+U (U = 1 eV on Cr)", "starting_structure": "a calculated one from the Alexandria database"}, "values": {"refractive_index_at_long_wavelengths": 2.2, "electronic_permittivity": 4.86, "refractive_index_at_589_nm": 2.27, "refractive_index_at_589_nm_by_polarisation": {"across c": 2.23, "along c": 2.36}, "birefringence_at_long_wavelengths": 0.123, "birefringence_at_589_nm": 0.131, "abbe_number": 25, "onset_of_direct_absorption_at_1_per_μm_eV": 4.09, "onset_above_band_gap_eV": 0.41, "onset_of_direct_absorption_at_10_per_μm_eV": 4.52, "direct_absorption_at_589_nm_per_μm": 0, "efficiency_of_an_ideal_solar_cell_0.5_μm_thick_by_direct_absorption_percent": 0.0}, "ground_state": {"method": "r²SCAN+U", "program": "dft", "energy_above_hull_meV_per_atom": 31, "magnetic_order": "antiferromagnetic"}, "notes_on_the_results": {"notes": ["Every transition is moved up by 1.32 eV, which makes the least direct gap 3.83 eV, as in HSE06. The band gap in HSE06 is 3.68 eV, and without phonons nothing is absorbed between the two.", "The transition across r²SCAN+U's least direct gap is forbidden or nearly so: its Kane energy 2|p|²/m is under 0.01 eV. The first transition at that point whose mean Kane energy is 1 eV or more lies 1.60 eV higher.", "Some polarisation reaches 1 per μm at 4.04 eV, and at 4.20 eV all of them do, a spread of 0.16 eV. By axis, it is first reached at 4.17 eV across c and 4.05 eV along c.", "Up to 11 eV, the mean ε₂, smoothed, has peaks of 7.2 at 6.1 eV and 5.2 at 8.7 eV.", "The order of its spins splits polarisations that the given structure makes alike, so the spread of the onsets is unsure, and the birefringence may owe something to that order."]}, "run_times": {"this_property": ["HSE06 single point with band energies (36 atoms, 45 k-points, bands at 11 k-points, spin-polarised): 3.9 min on 32 vCPUs (AMD EPYC).", "r²SCAN+U single point with independent-particle optics, 2 runs (36 atoms, 96 k-points, spin-polarised): 1.7 min (1 k-point for the optics, 113 empty bands) and 65 min (155 empty bands) on 16 vCPUs (AMD EPYC).", "Together these used 20 vCPU-hours."]}}